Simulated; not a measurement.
{"formula": "KBiO2", "space_group": "C2/c", "property": "elastic stiffness", "method": {"name": "r²SCAN, from the stresses under strains of about 1% with the atoms relaxed, at 0 K", "program": "dft", "known_error": "In our tests of r²SCAN on semiconductors and insulators without moments, the bulk modulus was typically 6% from the measured one (167 crystals), and the shear modulus 4%, mostly too high (57)."}, "notes": ["The constants are the independent ones, in Voigt's notation, with x along a and y in the plane of a and b.", "The first three moduli are a polycrystal's, as Hill's means of Reuss's and Voigt's bounds, and they give the sound speeds and the Debye temperature. The hydrostatic bulk modulus is a single crystal's, in the limit of zero pressure. The minimum conductivity is Cahill's estimate of what vibrations alone would carry in the same solid fully disordered, at high temperature, and isn't the crystal's.", "An elastically stable crystal can still have unstable vibrations.", "The values leave out spin–orbit coupling."], "caution": "Some of these results are doubtful; see the notes after them.", "values": {"bulk_modulus_GPa": 32.7, "shear_modulus_GPa": 19.4, "young_modulus_GPa": 48.6, "poisson_ratio": 0.25, "elastically_stable": true, "elastic_constants_GPa": {"C11": 63.3, "C12": 15.5, "C13": 35.1, "C22": 31.9, "C23": 20.8, "C33": 102, "C44": 15.9, "C55": 37.0, "C66": 13.0, "C15": 5.8, "C25": -1.9, "C35": 7.7, "C46": 1.8}, "density_g_per_cm3": 6.08, "hydrostatic_bulk_modulus_GPa": 27.6, "bulk_modulus_bounds_GPa": [27.6, 37.8], "shear_modulus_bounds_GPa": [17.2, 21.6], "universal_anisotropy_index": 1.7, "bulk_over_shear_modulus": 1.69, "young_moduli_along_x_y_z_GPa": [48.2, 25.9, 76.7], "linear_compressibilities_along_x_y_z_per_TPa": [8.57, 26.2, 1.54], "longitudinal_sound_speed_km_per_s": 3.1, "transverse_sound_speed_km_per_s": 1.79, "mean_sound_speed_km_per_s": 1.98, "debye_temperature_K": 221, "minimum_lattice_thermal_conductivity_W_per_m_K": 0.52}, "structure": {"cell": {"a": 7.855, "b": 7.963, "c": 6.602, "beta": 132.21}, "sites": [["K", "4e", 0, 0.1195, 0.25], ["Bi", "4e", 0, 0.6449, 0.25], ["O", "8f", 0.2167, 0.1854, 0.7768]], "relaxed_in": "r²SCAN", "starting_structure": "a measured one from the Crystallography Open Database"}, "ground_state": {"method": "r²SCAN", "program": "dft", "energy_above_hull_meV_per_atom": 0, "magnetic_order": "none"}, "notes_on_the_results": {"notes": ["The crystal is so anisotropic that its polycrystal's bulk modulus, and what follows from that, is only a rough guide.", "The remaining notes are on the crystal's structure and ground state.", "Its cell's c ends 11% longer than in the measured structure from which it began, which is beyond the usual error.", "Without spin–orbit coupling, a wide gap in r²SCAN of an oxide of Bi is typically within about 10% of the measured edge of absorption."]}, "run_times": {"this_property": ["r²SCAN relaxation in a fixed cell for the elastic constants, 3 runs (8 atoms, 120 k-points): from 6 s (5 steps) to 10 s (6 steps) on 16 vCPUs, summing to 25 s.", "r²SCAN relaxation in a fixed cell for the elastic constants, 6 runs (8 atoms, 120 k-points): from 16 s (4 steps) to 61 s (6 steps) on 4 vCPUs, summing to 3.5 min.", "Together these used 21 vCPU-minutes."]}}